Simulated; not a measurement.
{"formula": "Cs2KTiF6", "space_group": "Immm", "property": "lattice thermal conductivity", "of": {"temperature_K": 300}, "method": {"name": "harmonic phonons by finite displacements in r²SCAN+U", "program": "Our DFT code for the forces and phonopy 4.13 for the interpolation, with our own scripts for the force constants and sums", "known_error": "In our tests of r²SCAN, 11 of 136 crystals with a measured structure had an imaginary mode, and in 7 crystals whose lowest mode was at 20i to 73i cm⁻¹, VASP's lay within 9 cm⁻¹ of it."}, "notes": ["Wavevectors q are in the reciprocal axes of the conventional cell.", "The remaining notes are on the crystal's structure and ground state.", "In our tests on five chlorides and bromides, the gap in r²SCAN with a U was up to 1.5 eV too narrow. We have tested no fluoride, whose gap may be several eV too narrow.", "r²SCAN+U can choose the wrong magnetic order, or give one to a crystal that really has none.", "A U can give moments to a compound with one d electron that really has none, as it does the metal SrVO₃, and VO₂, whose ions really pair.", "With a U, an order of the d orbitals can distort a crystal far more than it really does."], "caution": "Some of these results are doubtful; see the notes after them.", "values": {"conductivity_W_per_m_K": null}, "structure": {"cell": {"a": 6.371, "b": 6.472, "c": 9.158}, "sites": [["Cs", "4i", 0, 0, 0.2513], ["K", "2b", 0, 0.5, 0.5], ["Ti", "2d", 0.5, 0, 0.5], ["F", "4j", 0.5, 0, 0.2803], ["F", "8n", 0.2142, 0.2798, 0]], "relaxed_in": "r²SCAN+U (U = 1.4 eV on Ti)", "starting_structure": "a measured one from the Crystallography Open Database"}, "ground_state": {"method": "r²SCAN+U", "program": "our DFT code", "energy_above_hull_meV_per_atom": 0, "magnetic_order": "ferromagnetic", "kind_of_order_is_decided_in_this_method": false}, "notes_on_the_results": {"notes": ["No conductivity was calculated, since the Boltzmann equation needs every phonon to be real.", "There are imaginary modes at 2 of the 5 wavevectors that were calculated. The lowest calculated mode is 24i cm⁻¹ at q = (0, 1/2, 1/2). It has 59% of its kinetic energy on Cs and 38% on F, and moves the atoms mostly along a. F moves furthest. So the crystal would probably distort at 0 K, unless zero-point motion prevents it. Heat can make such a structure stable, which harmonic phonons can't show. The interpolation between the waves goes down to 35i cm⁻¹, which may be its own error.", "Its d or f orbitals are ordered, and how its modes split depends on which of their states the search found.", "The remaining notes are on the crystal's structure and ground state.", "The crystal's relaxation began in space group Fm-3m with 10 atoms in the primitive cell, and didn't keep that symmetry.", "The magnetic order is undecided, since the lowest states are too close to rank with confidence."]}, "run_times": {"this_property": ["Our DFT code, r²SCAN+U single point (10 atoms, 128 k-points, spin-polarised): 14 s on 4 vCPUs (AMD EPYC).", "Our DFT code, r²SCAN+U single point, 48 runs (spin-polarised): from 20 s (10 atoms, 128 k-points) to 58 s (20 atoms, 64 k-points) on 16 vCPUs (AMD EPYC), summing to 32 min.", "Our DFT code, PBEsol+U single point, 4 runs (10 atoms, spin-polarised): from 5 s (3×3×3 k-mesh, light settings) to 7 s (48 k-points) on 4 vCPUs (AMD EPYC), summing to 25 s.", "Our DFT code, PBEsol+U search for the lowest filling of the orbitals, 2 runs (10 atoms, 16 k-points, spin-polarised, light settings): 4 to 21 s each on 4 vCPUs (AMD EPYC).", "Our DFT code, PBEsol+U relaxation (10 atoms, 48 k-points, spin-polarised, 7 steps): 13 s on 4 vCPUs (AMD EPYC).", "Our DFT code, PBEsol+U relaxation (10 atoms, 192 k-points, spin-polarised, 2 steps): 9 s on 16 vCPUs (AMD EPYC).", "Our DFT code, PBEsol+U single point with band energies (10 atoms, 192 k-points, bands at 76 k-points, spin-polarised): 11 s on 16 vCPUs (AMD EPYC).", "Our DFT code, PBEsol+U single point with band energies (10 atoms, 192 k-points, bands at 4 k-points, spin-polarised): 14 s on 4 vCPUs (AMD EPYC).", "Our DFT code, PBEsol+U DFPT permittivity and Born charges with their ground state (10 atoms, 48 k-points, further k-points of its own for the field's response, spin-polarised): 29 s on 16 vCPUs (AMD EPYC).", "phonopy, phonon spectrum and thermal properties from given force constants (10 atoms): 3 s on 4 vCPUs (AMD EPYC).", "phonopy, phonon density of states from given force constants (10 atoms): 3 s on 4 vCPUs (AMD EPYC).", "Together these used 8.9 vCPU-hours."]}}